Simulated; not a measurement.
{"material": "amorphous Al₆₂Y₃₈ oxynitride with 25% N", "family": "amorphous high-κ oxides", "design": {"base": "Al", "second": "Y", "second_percent": 38, "third": null, "third_percent": 0, "fourth": null, "fourth_percent": 0, "nitrogen": 25}, "nominal_atomic_percent": {"Al": 26.57, "N": 14.29, "O": 42.86, "Y": 16.29}, "method": "One cell of this glass, which learned potentials quenched from the melt and DFT then relaxed. One cell's values scatter about the glass's. Springs kept the hot anions from pairing. So fast a quench leaves more disorder than a real glass has, and the composition may really crystallise or unmix. VASP then calculated the cells in r²SCAN+rVV10 at one k-point, without spin. A cell counts as relaxed if no force is over 0.15 eV/Å. A learned potential proposes how the ions follow a strain or a field, and directions in which it slides are pinned. That can leave one cell's modulus a fifth too high. The moduli are Voigt's averages, an upper bound. Neighbours are counted within 1.32 times the cation's usual distance to its three nearest anions, and their means are over the cations. The mean bond length averages each kind of bond's median. The formation energy is from the elements' crystals and molecules, whose runs had their own cutoff and k-meshes, with no correction. The electrons' responses are plain r²SCAN's. The spectrum is of independent electrons on a finer mesh, with the empty bands raised by HSE06's shift. Tauc's line is fitted where α is 30,000 to 200,000 per cm, and no gap is given where it ends well below the cells' lowest transitions. The index is at 633 nm, from ε∞ in a finite field, with that spectrum's dispersion.", "check_against_measurements": {"summary": "Against measurements on dense films and bulk glasses of oxides and oxynitrides, this method's mean error, and its root-mean-square error in a change, were: density 1% low and 5% (45 cases); Young's modulus 18% low and 21% (29 cases); index 1% high and 3% (34 cases); dielectric constant κ 3% low and 37% (76 cases); Tauc gap 13% low and 23% (31 cases, and 1 with no value). Over amorphous materials of all sorts, they were 1% high and 2% for 50 bond lengths, and 1% high and 13% for 53 coordination numbers. No formation energy or thermal conductivity was compared.", "properties": {"density": {"bar": "met", "least_change_taken_as_resolved": "12%"}, "Young's modulus": {"bar": "missed, with an error in a change of 21% (23% among films), against a bar of 11% and 64% for predicting no change", "least_change_taken_as_resolved": "26%"}, "refractive index": {"bar": "missed, with an error in a change of 4.1% among films, against a bar of 3.5% and 19% for predicting no change", "least_change_taken_as_resolved": "7%"}, "dielectric constant κ": {"bar": "missed, with an error in a change of 37% (45% among films), against a bar of 15% and 90% for predicting no change", "least_change_taken_as_resolved": "57%"}, "Tauc gap": {"bar": "missed, with an error in a change of 23%, against a bar of 9% and 39% for predicting no change", "least_change_taken_as_resolved": "26%"}, "mean bond length": {"bar": "missed, with an error in a change of 2.7% among films, against a bar of 2% and 22% for predicting no change", "least_change_taken_as_resolved": "4%"}, "mean coordination number": {"bar": "missed, with an error in a change of 13% (15% among films), against a bar of 10% and 69% for predicting no change", "least_change_taken_as_resolved": "17%"}}}, "atoms_in_the_cell": {"Al": 26, "N": 14, "O": 42, "Y": 16}, "density_g_per_cm3": 3.928, "youngs_modulus_gpa": 134.852, "mean_coordination": 4.81, "mean_bond_length_angstrom": 2.051, "formation_energy_ev_per_atom": -2.951, "bulk_modulus_gpa": 93.252, "shear_modulus_gpa": 53.556, "failures": [], "structure_from_the_learned_potential": {"cubic_cell_side_angstrom": 10.836, "positions_angstrom": {"Al": [[1.25, 1.434, 7.037], [5.494, 4.173, 6.939], [7.957, 2.845, 5.865], [5.515, 4.715, 1.192], [0.794, 6.873, 6.854], [8.873, 2.118, 0.614], [6.391, 6.791, 5.083], [4.252, 7.399, 3.276], [1.688, 8.685, 9.682], [2.645, 6.336, 1.09], [1.084, 5.08, 3.112], [4.761, 8.433, 9.239], [5.891, 10.259, 2.44], [9.242, 0.086, 7.056], [2.518, 4.16, 6.547], [8.59, 5.606, 6.67], [0.609, 2.161, 1.832], [10.433, 3.709, 5.516], [6.019, 2.622, 9.661], [0.194, 4.707, 0.229], [1.531, 7.999, 3.633], [9.913, 7.083, 1.738], [5.301, 1.622, 4.922], [0.873, 9.37, 6.569], [5.027, 4.476, 4.249], [2.351, 2.853, 4.386]], "N": [[1.462, 7.94, 5.481], [1.657, 3.308, 2.811], [3.353, 9.51, 9.686], [2.498, 6.531, 2.935], [2.054, 10.74, 6.477], [9.125, 3.868, 6.898], [6.109, 0.214, 4.092], [0.78, 8.24, 8.153], [7.595, 10.155, 1.726], [6.1, 3.274, 5.374], [10.518, 2.923, 0.315], [10.579, 5.419, 1.864], [9.186, 7.966, 0.322], [1.27, 2.912, 5.924]], "O": [[1.928, 1.234, 0.967], [0.793, 9.939, 10.635], [3.375, 4.271, 4.958], [6.249, 8.603, 10.137], [2.122, 1.801, 8.556], [4.854, 0.716, 6.361], [9.114, 2.988, 4.465], [7.871, 5.752, 5.078], [5.366, 5.828, 6.241], [10.753, 8.25, 2.88], [8.086, 1.06, 6.069], [3.646, 1.677, 4.104], [2.44, 9.421, 3.132], [1.986, 7.723, 0.326], [1.972, 4.942, 0.138], [4.184, 6.811, 8.816], [4.355, 5.963, 0.735], [7.944, 6.107, 8.219], [4.477, 8.172, 4.879], [8.032, 2.631, 2.069], [7.652, 2.51, 10.236], [6.373, 3.774, 8.379], [1.998, 5.652, 7.256], [10.5, 1.054, 7.768], [5.505, 6.125, 3.653], [7.125, 5.317, 1.14], [10.303, 0.951, 2.465], [9.267, 0.557, 10.625], [8.128, 9.998, 8.072], [4.647, 0.363, 1.54], [3.883, 3.812, 7.584], [5.102, 8.58, 2.236], [10.027, 9.748, 5.968], [8.481, 6.986, 2.847], [4.904, 3.457, 10.796], [10.234, 5.499, 9.697], [5.578, 0.993, 9.322], [7.292, 8.267, 5.338], [9.906, 6.757, 6.625], [4.934, 9.031, 7.516], [0.107, 5.144, 4.614], [5.043, 3.789, 2.63]], "Y": [[3.687, 7.305, 6.719], [9.907, 9.883, 1.263], [3.577, 4.935, 9.513], [6.521, 10.026, 6.318], [3.454, 10.272, 4.835], [0.518, 1.142, 9.894], [3.718, 2.277, 1.708], [3.754, 0.32, 8.229], [9.365, 7.833, 4.738], [8.269, 1.013, 3.445], [8.53, 4.698, 2.893], [2.896, 9.929, 1.02], [8.592, 4.204, 9.103], [7.041, 7.671, 1.167], [7.248, 10.566, 10.104], [9.453, 7.524, 9.023]]}}, "structure_relaxed_by_dft": {"cubic_cell_side_angstrom": 10.815, "positions_angstrom": {"Al": [[1.244, 1.432, 7.018], [5.457, 4.154, 6.938], [7.928, 2.828, 5.908], [5.537, 4.675, 1.232], [0.764, 6.876, 6.852], [8.88, 2.125, 0.597], [6.315, 6.846, 5.05], [4.234, 7.353, 3.234], [1.694, 8.67, 9.654], [2.654, 6.309, 1.072], [1.061, 5.073, 3.1], [4.76, 8.421, 9.196], [5.896, 10.224, 2.439], [9.235, 0.059, 7.063], [2.489, 4.146, 6.544], [8.52, 5.626, 6.677], [0.628, 2.162, 1.827], [10.376, 3.729, 5.539], [6.014, 2.609, 9.661], [0.218, 4.715, 0.183], [1.517, 7.981, 3.616], [9.875, 7.055, 1.71], [5.293, 1.621, 4.912], [0.864, 9.365, 6.527], [5.041, 4.495, 4.294], [2.341, 2.838, 4.382]], "N": [[1.441, 7.923, 5.46], [1.655, 3.315, 2.81], [3.355, 9.506, 9.637], [2.482, 6.503, 2.924], [2.063, 10.726, 6.439], [9.059, 3.892, 6.933], [6.099, 0.203, 4.091], [0.78, 8.253, 8.12], [7.596, 10.116, 1.73], [6.102, 3.253, 5.398], [10.52, 2.93, 0.313], [10.569, 5.406, 1.824], [9.141, 7.954, 0.302], [1.235, 2.915, 5.909]], "O": [[1.95, 1.231, 0.974], [0.801, 9.914, 10.612], [3.373, 4.234, 4.962], [6.234, 8.589, 10.113], [2.12, 1.815, 8.532], [4.855, 0.719, 6.348], [9.076, 2.96, 4.503], [7.811, 5.787, 5.082], [5.305, 5.778, 6.161], [10.718, 8.218, 2.864], [8.056, 1.046, 6.131], [3.631, 1.652, 4.093], [2.459, 9.379, 3.121], [2.027, 7.708, 0.309], [2.002, 4.927, 0.093], [4.194, 6.792, 8.786], [4.387, 5.936, 0.775], [7.854, 6.184, 8.2], [4.519, 8.081, 4.861], [8.052, 2.606, 2.066], [7.652, 2.519, 10.209], [6.277, 3.848, 8.439], [1.966, 5.649, 7.216], [10.497, 1.016, 7.758], [5.519, 6.11, 3.59], [7.156, 5.258, 1.064], [10.311, 0.94, 2.463], [9.259, 0.556, 10.611], [8.173, 9.909, 8.102], [4.68, 0.353, 1.514], [3.85, 3.785, 7.574], [5.075, 8.561, 2.219], [9.992, 9.737, 5.921], [8.449, 6.944, 2.816], [4.921, 3.41, 0.017], [10.211, 5.53, 9.656], [5.605, 0.985, 9.265], [7.275, 8.294, 5.298], [9.858, 6.752, 6.633], [4.921, 9.012, 7.473], [0.006, 5.147, 4.561], [5.08, 3.762, 2.68]], "Y": [[3.644, 7.29, 6.709], [9.903, 9.853, 1.267], [3.659, 4.897, 9.507], [6.531, 10.025, 6.333], [3.481, 10.229, 4.821], [0.533, 1.142, 9.879], [3.74, 2.258, 1.737], [3.75, 0.344, 8.197], [9.328, 7.789, 4.713], [8.278, 0.985, 3.452], [8.528, 4.674, 2.906], [2.923, 9.9, 1.004], [8.493, 4.325, 9.177], [7.009, 7.624, 1.15], [7.238, 10.543, 10.134], [9.379, 7.623, 8.957]]}}, "run_times": ["melt and quench on the learned potential PET-MAD-S 1.6 (with VASP's single points, to correct its pressure), 6 runs (98 atoms): 4,514 to 5,717 s each on 4 vCPUs (AMD EPYC).", "r²SCAN+rVV10 relaxation in VASP, 6 runs (98 atoms): 278 to 652 s each on 16 vCPUs (AMD EPYC).", "r²SCAN response to a field in VASP, 4 runs (98 atoms): 644 to 2,643 s each on 16 vCPUs (AMD EPYC, Intel Xeon).", "r²SCAN+rVV10 force constants in VASP, 4 runs (98 atoms): 417 to 666 s each on 16 vCPUs (AMD EPYC, Intel Xeon).", "r²SCAN+rVV10 elastic constants in VASP, 6 runs (98 atoms): 696 to 987 s each on 16 vCPUs (AMD EPYC).", "HSE06 levels in VASP, 4 runs (98 atoms): 194 to 229 s each on 16 vCPUs (AMD EPYC).", "r²SCAN optical spectrum in VASP, 4 runs (98 atoms): 600 to 851 s each on 16 vCPUs (AMD EPYC, Intel Xeon)."]}